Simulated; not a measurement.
{"series": "Ti(N(CH3)2)3(Cp)* → Ti(N(CH3)2)3* + (Cp)* (Cp is cyclopentadienyl, C5H5) on C54-TiSi₂(111)", "what_changes": "the layer that covers the face", "about": "These values are gathered from the members' own records, and the series may have further members that aren't given here. A pair of members is compared in the methods that have both. The methods disagree on it if two put it in opposite orders, each by more than any stated margin, and it's otherwise too close to tell if one is within that margin. Signs are counted likewise. A percentage is null where the mean size is within the margin. Agreement between methods doesn't show that they're right.", "quantities": [{"quantity": "the top above the free molecule, in eV", "methods_and_checks": ["Plane-wave PAW DFT. rev-vdW-DF2 made the structures and vibrations, from starts that learned potentials proposed, and r²SCAN+rVV10, optB88-vdW and RPBE are single points on those structures. optB88-vdW is close kin to rev-vdW-DF2, so their agreement shows little. RPBE has no dispersion, so it binds large fragments too weakly, to the slab and to each other. A star marks what is adsorbed. Energies are electronic, with no zero-point energy unless they say so. PET-MAD ran with D3 dispersion. A covered cell keeps its whole layer, and no barrier to getting through that is counted. Against 15 barriers of small molecules on Ru, Rh, Ir and NiAl, derived from measurements (three are those of functionals that match molecular beams, one of them RPBE), the mean absolute error was 0.41 eV (46% of the mean size) in rev-vdW-DF2, 0.50 (55%) in r²SCAN+rVV10, 0.35 (39%) in optB88-vdW and 0.16 (18%) in RPBE. On average rev-vdW-DF2 put the 7 from the gas 0.56 eV (77%) too low, the 5 splittings on the surface 0.29 eV (31%) too low and the 3 recombinations 0.28 eV (22%) too high. In rev-vdW-DF2, 29 differences between them of over 0.2 eV (0.87 on average) were 58% off, and 86% had the right sign. So rev-vdW-DF2 missed our pass mark (0.2 eV and 25%, with differences under 50% off and 85% right in sign). RPBE met it. Trends between faces are barely tested. No measured case had a halogen, a precursor or a large ligand, or was on Mo or a silicide. That check is of clean faces. Among spectators only two values were checked, water's binding among O on Ru and CO's barrier to burning among O on Rh (with 0.44 of a layer, against the measured 0.5), and the mean absolute error was 0.18 eV (20% of the mean size) in rev-vdW-DF2, 0.33 (37%) in r²SCAN+rVV10, 0.18 (21%) in optB88-vdW and 0.27 (30%) in RPBE. These are too few for a pass."], "members": [{"member": "none", "rev-vdW-DF2": -0.07, "r²SCAN+rVV10": -0.09, "optB88-vdW": -0.21, "RPBE": 1.8}, {"member": "(Cp)*, 5 in the cell, or 2.8 a nm² (Cp is cyclopentadienyl, C5H5)", "rev-vdW-DF2": 2.07, "r²SCAN+rVV10": 2.06, "optB88-vdW": 1.62, "RPBE": 4.58}, {"member": "N(CH3)2*, 6 in the cell, or 3.3 a nm²", "rev-vdW-DF2": 1.71, "r²SCAN+rVV10": 1.68, "optB88-vdW": 1.32, "RPBE": 4.3}, {"member": "I*, 8 in the cell, or 4.4 a nm²", "note": "On the lowest proposed path DFT couldn't converge this step's saddle, so the barrier is only an estimate, which may be too high or too low. Its own record lists doubts. ", "rev-vdW-DF2": 0.93, "r²SCAN+rVV10": 1.05, "optB88-vdW": 0.57, "RPBE": 3.54}, {"member": "CH3*, 14 in the cell, or 7.7 a nm²", "note": "On the lowest proposed path DFT couldn't converge this step's saddle, so the barrier is only an estimate, which may be too high or too low. Its own record lists doubts.", "rev-vdW-DF2": 1.52, "r²SCAN+rVV10": 1.56, "optB88-vdW": 1.22, "RPBE": 2.96}, {"member": "Si*, 16 in the cell, or 8.8 a nm²", "note": "Its own record lists doubts.", "r²SCAN+rVV10": -0.06, "optB88-vdW": -0.33, "RPBE": 1.46}, {"member": "H*, 24 in the cell, or 13.2 a nm²", "note": "Its own record lists doubts. ", "r²SCAN+rVV10": 0.73, "optB88-vdW": 0.8, "RPBE": 2.52}, {"member": "Ti*, 32 in the cell, or 17.6 a nm²", "note": "Its own record lists doubts.", "rev-vdW-DF2": -3.56, "r²SCAN+rVV10": -3.81, "optB88-vdW": -3.54, "RPBE": -0.95}]}]}